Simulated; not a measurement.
{"formula": "CoAuO2", "space_group": "R-3m", "property": "lattice thermal conductivity", "of": {"temperature_K": 300}, "method": {"name": "the phonons' Boltzmann equation with three-phonon, four-phonon and isotope scattering, and wave-like tunnelling between branches, on forces from r²SCAN+U", "program": "The DFT code, phono3py 4.13 and FourPhonon 1.3, with our own scripts for the force constants", "known_error": "In our test of r²SCAN near 300 K on 44 crystals that are bonded in three dimensions, it lay typically 13% above single crystals' measured values and 50% above polycrystals', and one in ten was off by a factor of 2."}, "notes": ["The conductivity is a mean over directions, for the perfect lattice as it is at 0 K, whether or not that survives to this temperature.", "The force constants were fitted to the forces in 108 randomly displaced supercells, with Born charges found by perturbation theory with r²SCAN+U.", "The strongest bonds set the cubic forces' share, which says little of a loosely held atom.", "The carriers' medians are weighted by the heat that each mode carries, and that of the free path needn't be the product of the other two. These medians follow whichever modes still carry the heat, so more scattering can raise them.", "Branches are counted from the lowest at each wavevector.", "The phonons' mesh has 3,969 wavevectors, and a listed mode's share of the heat is that of all its equivalent wavevectors together. The modes nearest Γ also stand for the longer waves that the mesh misses, so their shares, and those of the lowest frequencies, depend on the mesh.", "The grains' walls are taken to scatter every phonon. The values by axis within one grain include tunnelling.", "The crystal is taken as perfectly ordered, and any mixing of its elements on one kind of site, as in a solid solution, would usually lower the conductivity, and greatly if their masses differ widely.", "Wavevectors q are in the reciprocal axes of the conventional cell.", "The values leave out spin–orbit coupling.", "The remaining notes are on the crystal's structure and ground state.", "In a compound of low-spin Fe, Co or Ni without moments, the gap in r²SCAN+U can be too wide as well as too narrow.", "With spin–orbit coupling a gap in r²SCAN+U is usually too narrow, so it needn't be nearer the real one than the gap without."], "structure": {"cell": {"a": 2.891, "c": 18.217}, "sites": [["Co", "3a", 0, 0, 0], ["Au", "3b", 0, 0, 0.5], ["O", "6c", 0, 0, 0.3855]], "relaxed_in": "r²SCAN+U (U = 2.3 eV on Co)", "starting_structure": "a calculated one from the Materials Project"}, "values": {"conductivity_W_per_m_K": 73, "conductivity_by_axis_W_per_m_K": {"a": 86, "b": 86, "c": 47}, "isotopically_pure_conductivity_W_per_m_K": 73, "conductivity_in_100_nm_grains_W_per_m_K": 37, "conductivity_by_axis_within_one_100_nm_grain_W_per_m_K": {"a": 47, "b": 47, "c": 16}, "frequency_below_which_heat_is_carried_in_100_nm_grains_cm-1": {"50%": 190, "90%": 332}, "percent_of_heat_by_the_lowest_three_branches_in_100_nm_grains": 31, "lattice_thermal_diffusivity_mm2_per_s": 26, "isochoric_heat_capacity_MJ_per_m3_K": 2.77, "heat_carriers": {"median_free_path_nm": 100, "median_speed_km_per_s": 3.8, "median_lifetime_ps": 22, "percent_of_heat_capacity_that_carries_half_the_heat": 5.2}, "frequency_below_which_heat_is_carried_cm-1": {"50%": 136, "90%": 306}, "percent_of_heat_by_frequency_cm-1": {"0 to 50": 16, "50 to 100": 21, "100 to 150": 17, "150 to 200": 13, "200 to 250": 12, "250 to 300": 10, "300 to 350": 7, "over 350": 4}, "percent_of_heat_by_branch": {"1": 13, "2": 14, "3": 16, "4": 28, "5": 18, "6": 10, "7 to 12": 1}, "modes_that_carry_the_most_heat": [{"branch": 1, "at": "q = (1/21, 0, 0)", "equivalent_wavevectors": 6, "frequency_cm-1": 12, "speed_km_per_s": 2.0, "lifetime_ps": 1200, "percent_of_heat": 1.8}, {"branch": 2, "at": "q = (0, 0, 1/3)", "equivalent_wavevectors": 2, "frequency_cm-1": 13, "speed_km_per_s": 2.1, "lifetime_ps": 2100, "percent_of_heat": 1.2}, {"branch": 1, "at": "q = (0, 0, 1/3)", "equivalent_wavevectors": 2, "frequency_cm-1": 13, "speed_km_per_s": 2.1, "lifetime_ps": 2100, "percent_of_heat": 1.2}, {"branch": 3, "at": "q = (1/21, 0, 1/3)", "equivalent_wavevectors": 6, "frequency_cm-1": 47, "speed_km_per_s": 5.6, "lifetime_ps": 99, "percent_of_heat": 1.0}, {"branch": 1, "at": "q = (1/21, 1/21, 0)", "equivalent_wavevectors": 6, "frequency_cm-1": 22, "speed_km_per_s": 2.2, "lifetime_ps": 620, "percent_of_heat": 0.8}, {"branch": 3, "at": "q = (0, 1/21, 1/3)", "equivalent_wavevectors": 6, "frequency_cm-1": 47, "speed_km_per_s": 5.5, "lifetime_ps": 81, "percent_of_heat": 0.8}, {"branch": 3, "at": "q = (0, 0, 1/3)", "equivalent_wavevectors": 2, "frequency_cm-1": 41, "speed_km_per_s": 6.7, "lifetime_ps": 130, "percent_of_heat": 0.8}, {"branch": 3, "at": "q = (1/21, 1/21, 2/3)", "equivalent_wavevectors": 12, "frequency_cm-1": 85, "speed_km_per_s": 5.0, "lifetime_ps": 59, "percent_of_heat": 0.7}], "heat_capacity_weighted_anharmonic_linewidth_percent_of_frequency": 0.45, "cubic_forces_at_classical_thermal_displacements_percent_of_harmonic": 13, "four_phonon_percent_of_heat_carrying_phonons_scattering": 10, "tunnelling_percent_of_conductivity": 0}, "ground_state": {"method": "r²SCAN+U", "program": "dft", "energy_above_hull_meV_per_atom": 0, "magnetic_order": "none"}, "notes_on_the_results": {"notes": ["The conductivity would be 22% higher without four-phonon scattering, and 7% lower in the relaxation-time approximation. The rise without four-phonon scattering is more than those collisions' share suggests, partly since it rests on modes with little other scattering, which are sampled coarsely.", "Our own correction for the longest sound waves, which phono3py's mesh samples poorly, gives 4% of the conductivity.", "By the fitted force constants, the lowest optical mode at Γ is 115 cm⁻¹, moving the atoms mostly perpendicular to c, with 50% of its kinetic energy on Co, 31% on Au and 19% on O; and the lowest mode of the waves that double the cell, at q = (0, 0, 3/2), is 63 cm⁻¹, moving the atoms mostly perpendicular to c, with 68% of its kinetic energy on Co and 32% on O. A mode can be low because its atoms are heavy, so these shares needn't show which atom is held most loosely.", "A separate calculation of its harmonic spectrum, by frozen waves, found no imaginary mode at its own wavevectors."]}, "run_times": {"this_property": ["Drawing of randomly displaced supercells: 1 s on 4 vCPUs (AMD EPYC).", "r²SCAN+U single point, 108 runs: from 15 s (16 atoms, 3×3×3 k-mesh) to 51 s (32 atoms, 24 k-points) on 4 vCPUs (AMD EPYC), summing to 55 min.", "r²SCAN+U single point, 4 runs (32 atoms): from 26 s (48 k-points) to 31 s (60 k-points) on 16 vCPUs (AMD EPYC), summing to 1.9 min.", "r²SCAN+U DFPT permittivity and Born charges with their ground state (4 atoms, 432 k-points, 1,176-point k-mesh for the field's response in a reduced basis, 3,200-point k-mesh for the sum of the electric susceptibility): 3.5 min on 4 vCPUs (AMD EPYC).", "phono3py and FourPhonon, phonon Boltzmann transport with three-phonon scattering and randomly sampled four-phonon processes, after a fit of force constants to given forces (4 atoms, 3,969 three-phonon q-points): 5.0 min on 16 vCPUs (AMD EPYC).", "Together these used 5.7 vCPU-hours."]}}